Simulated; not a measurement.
{"material": "amorphous SiO₂/largely crystalline HfO₂ with an oxide layer of 50% Al and 50% Na", "family": "dipole layers between amorphous silica and largely crystalline hafnia", "design": {"dopant": "Na", "codopant": "Al", "share": 50}, "added_cations_1e14_per_cm2": {"Al": 3.63, "Na": 3.63}, "method": "Learned potentials made this structure. NEP89 quenched the two films, and PET-MAD relaxed them, and then, with every mass set to 25 u, melted the middle of the stack at 5000 K, held it at 3200 K for 4.5 ps, cooled it to 1400 K in 9 ps and then to 100 K, and relaxed it. r²SCAN at 500 eV (PAW, Γ point, dipole correction) then relaxed it for up to 12 steps, towards 0.12 eV/Å. Atoms tagged 0 stayed where the potentials put them, and those tagged 2 moved as one body. The undoped stacks' and crystalline oxides' values were calculated beforehand in the DFT code, with the same PAW files. A threshold shift is the vacuum step of a blank, which is the same stack with a layer of HfO₂, less this stack's.", "check_against_measurements": "This method missed its check: for six elements, differences between mean shifts were 0.32 V off, where 0.25 was allowed and predicting no change gives 0.44. That supports a large change's direction, and not its size. The other quantities are unchecked. Measured with Al alone, in other stacks: +40 mV for each 10¹⁴/cm² (Suarez-Segovia et al., IEEE Electron Device Letters), and +0.12 V for 0.56 nm of its oxide (Zheng et al., IEEE Transactions on Electron Devices, 2022). No measured shift was compared for Na.", "limits": "There is no silicon channel, gate metal or fixed charge, and the layer was put at the interface by hand. The potentials have no explicit long-range electrostatics. PET-MAD's energies favour large dipoles more than r²SCAN's do, so it probably exaggerates differences between layers. The slab's free faces can set its gap. The melt's height is fixed by an assumed volume for each oxide, which the added thickness mostly repeats.", "note": "This is one small glass. Its step scatters from glass to glass by 0.6 to 1.2 V, depending on the layer, so only the mean of many is a prediction. A state's shares are as the DFT code divides it among the atoms, and another division would give other shares.", "zero_of_the_shifts": "The blank only adds HfO₂ to HfO₂, which should shift nothing, yet its vacuum step lies 0.26 ± 0.05 V from that of the stack with no layer, for an unknown cause. So the zero of these shifts is unsure by about that much, and those from the blank were mostly more negative than the measured ones.", "threshold_shift_of_all_cells_V": {"mean": -0.811, "standard_error": 0.077, "cells": 125, "mean_from_the_stack_with_no_layer": -0.545}, "r2SCAN": {"vacuum_step_hafnia_less_silica_eV": -0.563, "slab_gap_eV": 4.432, "highest_filled_state_shares": {"Si": 0.0, "O": 0.93, "Hf": 0.04, "Al": 0.01, "Na": 0.02}, "lowest_empty_state_shares": {"Si": 0.0, "O": 0.4, "Hf": 0.6, "Al": 0.0, "Na": 0.0}, "threshold_shift_V": -0.965, "largest_force_left_eV_per_angstrom": 0.108, "dopants": {"Al": {"effective_coordination_number": 3.97, "oxygen_bond_angstrom": 1.766, "share_of_its_oxygens_on_Si": 0.36, "share_of_its_oxygens_on_Hf": 0.71}, "Na": {"effective_coordination_number": 4.4, "oxygen_bond_angstrom": 2.388, "share_of_its_oxygens_on_Si": 0.4, "share_of_its_oxygens_on_Hf": 0.6}}, "Si_O_Si_bridges": 45, "oxygens_on_one_Si": 6, "O_O_bonds": 0}, "structure_from_the_learned_potentials": {"cell_angstrom": [10.5, 10.5, 28.0], "elements": "Si O O O O O O O O O Si O Si O O Si Si Si O O O O Si O O O O O Si O O Si O O O Si Si O O O O O O O O Si O Si O O Si Si Si O Si Si Si Si O O Si O O Si O O O Si O O Si O O O Hf Hf Hf O O Hf Hf O O O O Hf O O O Hf O O Hf O O O Hf O O Hf Hf Hf O Hf O O O O Hf O Hf O O O Hf Hf O O O O Hf O Hf O Hf O O O O Hf O O O O O O O Hf O O O O Hf Hf O Al Al O Al O Na Na O Na Al O O O O Na", "tags": "1011111110001011000010010010010011111100010010001011111110001100110001112112111111112222111212121212212112212222211121222121221212221121112112221111111111111111", "positions_angstrom": [[6.665, 4.225, 11.506], [1.604, 3.578, 8.489], [9.104, 1.498, 9.539], [10.315, 3.311, 10.721], [7.73, 5.382, 11.872], [8.068, 9.683, 9.72], [7.541, 10.142, 12.387], [5.624, 4.762, 10.363], [5.575, 9.62, 10.558], [5.848, 6.997, 8.852], [1.526, 3.075, 6.956], [8.261, 9.441, 5.225], [9.036, 2.321, 10.921], [1.726, 1.472, 6.891], [9.834, 6.798, 11.658], [0.745, 6.672, 10.86], [8.939, 3.014, 5.871], [4.393, 4.19, 6.898], [9.164, 0.213, 7.348], [5.529, 4.785, 5.84], [3.744, 0.948, 10.279], [5.599, 0.946, 6.054], [9.341, 0.075, 5.731], [2.707, 9.048, 12.074], [7.541, 5.536, 7.41], [2.897, 3.779, 6.293], [4.189, 2.121, 12.626], [0.413, 10.182, 5.469], [8.28, 0.438, 8.669], [1.815, 6.761, 12.074], [4.138, 5.215, 8.131], [7.196, 8.347, 5.857], [1.078, 5.341, 10.094], [7.293, 7.849, 11.484], [1.06, 10.25, 10.277], [1.379, 10.025, 11.887], [1.6, 9.113, 9.267], [5.996, 3.863, 12.922], [1.435, 9.415, 7.709], [3.192, 10.084, 5.82], [8.231, 4.339, 5.168], [0.032, 9.577, 12.61], [5.116, 2.912, 7.594], [6.744, 0.899, 8.384], [8.439, 6.596, 9.529], [7.1, 5.345, 5.85], [7.702, 2.66, 6.895], [7.386, 6.855, 8.353], [3.165, 8.925, 9.627], [7.171, 6.848, 5.17], [1.21, 3.762, 10.033], [4.813, 5.886, 9.478], [3.099, 1.796, 11.505], [7.565, 3.017, 10.918], [4.322, 10.064, 9.644], [8.311, 6.665, 11.132], [7.123, 9.409, 11.029], [1.708, 10.411, 6.452], [7.702, 8.119, 7.387], [9.097, 1.572, 5.08], [4.748, 3.187, 13.72], [3.646, 4.425, 13.884], [4.488, 10.1, 8.05], [6.295, 1.896, 7.192], [0.828, 7.773, 9.693], [1.909, 1.01, 12.312], [5.653, 8.899, 5.875], [4.717, 10.113, 6.44], [10.487, 3.394, 6.382], [2.416, 3.158, 10.937], [3.264, 7.496, 11.818], [3.817, 6.67, 10.489], [4.67, 6.042, 22.92], [9.744, 7.593, 15.913], [5.263, 5.88, 17.305], [6.109, 9.545, 21.394], [10.029, 9.529, 16.351], [3.697, 6.276, 18.581], [6.605, 6.03, 19.122], [7.532, 0.818, 18.754], [7.537, 7.929, 18.789], [4.368, 7.225, 12.948], [6.258, 2.48, 19.254], [1.83, 2.324, 15.119], [2.228, 6.044, 22.869], [0.858, 2.544, 21.388], [9.921, 9.543, 22.92], [4.994, 0.794, 21.102], [3.621, 9.462, 18.776], [4.915, 2.532, 17.215], [8.577, 9.768, 17.828], [10.243, 7.794, 21.106], [2.164, 0.828, 18.76], [4.995, 7.792, 21.107], [3.733, 4.313, 16.96], [10.244, 4.294, 21.104], [4.976, 9.621, 17.376], [2.228, 2.544, 22.862], [0.407, 4.685, 14.438], [8.774, 4.292, 22.497], [6.112, 2.543, 21.398], [7.679, 4.065, 18.759], [9.921, 6.043, 22.92], [2.371, 7.841, 18.903], [0.819, 0.629, 17.156], [4.994, 4.292, 21.106], [2.27, 0.791, 20.906], [6.276, 4.114, 17.302], [0.859, 6.044, 21.394], [2.228, 9.547, 22.867], [3.522, 4.291, 22.494], [7.479, 2.546, 22.876], [7.522, 4.289, 20.913], [3.461, 0.781, 16.904], [2.004, 4.313, 15.314], [10.336, 6.262, 17.367], [7.522, 0.799, 20.913], [1.152, 2.586, 19.244], [7.521, 7.793, 20.912], [4.669, 9.542, 22.918], [3.522, 0.792, 22.492], [8.73, 2.345, 18.564], [6.108, 6.042, 21.396], [5.026, 2.557, 15.151], [3.523, 7.792, 22.496], [7.479, 9.547, 22.867], [3.575, 2.513, 18.76], [2.272, 4.295, 20.908], [1.152, 9.557, 19.342], [8.773, 7.793, 22.496], [9.922, 2.542, 22.917], [10.243, 0.793, 21.102], [6.137, 7.868, 17.311], [9.337, 7.293, 18.659], [4.67, 2.541, 22.92], [1.186, 4.584, 17.163], [2.525, 6.553, 14.985], [2.451, 4.292, 18.723], [7.479, 6.044, 22.869], [6.136, 0.802, 17.226], [5.387, 6.167, 15.362], [2.271, 7.793, 20.912], [0.859, 9.544, 21.392], [8.774, 0.793, 22.497], [9.328, 1.598, 12.323], [2.44, 8.198, 15.658], [4.082, 6.122, 14.26], [1.147, 6.059, 19.245], [9.11, 0.031, 13.11], [6.356, 9.583, 19.296], [0.469, 2.781, 13.227], [10.282, 2.768, 17.129], [1.53, 9.647, 15.176], [6.154, 8.147, 14.323], [2.033, 0.744, 15.812], [9.159, 10.41, 14.863], [4.081, 8.745, 15.861], [8.972, 4.849, 17.503], [1.479, 7.834, 17.125], [0.12, 6.822, 13.875]]}, "structure_after_r2SCAN": {"cell_angstrom": [10.5, 10.5, 28.0], "elements": "Si O O O O O O O O O Si O Si O O Si Si Si O O O O Si O O O O O Si O O Si O O O Si Si O O O O O O O O Si O Si O O Si Si Si O Si Si Si Si O O Si O O Si O O O Si O O Si O O O Hf Hf Hf O O Hf Hf O O O O Hf O O O Hf O O Hf O O O Hf O O Hf Hf Hf O Hf O O O O Hf O Hf O O O Hf Hf O O O O Hf O Hf O Hf O O O O Hf O O O O O O O Hf O O O O Hf Hf O Al Al O Al O Na Na O Na Al O O O O Na", "tags": "1011111110001011000010010010010011111100010010001011111110001100110001112112111111112222111212121212212112212222211121222121221212221121112112221111111111111111", "positions_angstrom": [[6.697, 4.266, 11.435], [1.604, 3.578, 8.489], [9.118, 1.526, 9.492], [10.285, 3.405, 10.65], [7.789, 5.397, 11.774], [8.085, 9.702, 9.728], [7.536, 10.203, 12.39], [5.608, 4.79, 10.342], [5.59, 9.665, 10.555], [5.848, 6.997, 8.852], [1.526, 3.075, 6.956], [8.261, 9.441, 5.225], [9.034, 2.388, 10.844], [1.726, 1.472, 6.891], [9.861, 6.871, 11.64], [0.767, 6.736, 10.843], [8.939, 3.014, 5.871], [4.393, 4.19, 6.898], [9.164, 0.213, 7.348], [5.529, 4.785, 5.84], [3.781, 1.033, 10.295], [5.599, 0.946, 6.054], [9.341, 0.075, 5.731], [2.666, 9.152, 12.074], [7.541, 5.536, 7.41], [2.897, 3.779, 6.293], [4.155, 2.311, 12.628], [0.413, 10.182, 5.469], [8.28, 0.438, 8.669], [1.858, 6.85, 12.026], [4.138, 5.215, 8.131], [7.196, 8.347, 5.857], [1.073, 5.416, 10.042], [7.32, 7.891, 11.478], [1.066, 10.346, 10.254], [1.363, 10.139, 11.877], [1.603, 9.183, 9.278], [6.078, 3.933, 12.868], [1.435, 9.415, 7.709], [3.192, 10.084, 5.82], [8.231, 4.339, 5.168], [0.006, 9.676, 12.576], [5.116, 2.912, 7.594], [6.744, 0.899, 8.384], [8.468, 6.648, 9.504], [7.1, 5.345, 5.85], [7.702, 2.66, 6.895], [7.386, 6.855, 8.353], [3.169, 8.999, 9.673], [7.171, 6.848, 5.17], [1.2, 3.84, 10.012], [4.797, 5.907, 9.465], [3.101, 1.908, 11.501], [7.55, 3.048, 10.806], [4.337, 10.136, 9.655], [8.347, 6.722, 11.11], [7.135, 9.447, 11.035], [1.708, 10.411, 6.452], [7.702, 8.119, 7.387], [9.097, 1.572, 5.08], [4.768, 3.412, 13.663], [3.765, 4.732, 13.786], [4.488, 10.1, 8.05], [6.295, 1.896, 7.192], [0.826, 7.852, 9.693], [1.908, 1.119, 12.29], [5.653, 8.899, 5.875], [4.717, 10.113, 6.44], [10.487, 3.394, 6.382], [2.406, 3.253, 10.917], [3.276, 7.628, 11.72], [3.78, 6.713, 10.416], [4.775, 6.491, 22.794], [9.859, 7.966, 15.802], [5.367, 6.303, 17.192], [6.214, 9.994, 21.267], [10.15, 9.889, 16.299], [3.789, 6.724, 18.442], [6.698, 6.465, 18.992], [7.631, 1.249, 18.631], [7.634, 8.371, 18.67], [4.464, 7.449, 12.781], [6.343, 2.918, 19.125], [1.924, 2.708, 15.003], [2.333, 6.493, 22.742], [0.963, 2.993, 21.262], [10.026, 9.993, 22.793], [5.099, 1.244, 20.976], [3.743, 9.859, 18.661], [5.015, 2.958, 17.154], [8.673, 10.197, 17.732], [10.348, 8.243, 20.979], [2.24, 1.27, 18.632], [5.1, 8.242, 20.98], [3.837, 4.733, 16.858], [10.349, 4.744, 20.978], [5.071, 10.045, 17.251], [2.333, 2.993, 22.735], [0.497, 5.026, 14.23], [8.88, 4.741, 22.37], [6.217, 2.993, 21.272], [7.763, 4.496, 18.64], [10.026, 6.492, 22.793], [2.47, 8.284, 18.779], [0.905, 1.039, 17.02], [5.099, 4.742, 20.979], [2.375, 1.24, 20.78], [6.378, 4.537, 17.17], [0.964, 6.494, 21.267], [2.333, 9.996, 22.74], [3.627, 4.74, 22.368], [7.584, 2.995, 22.749], [7.627, 4.738, 20.786], [3.531, 1.191, 16.826], [2.062, 4.704, 15.162], [10.433, 6.683, 17.281], [7.627, 1.248, 20.786], [1.233, 3.032, 19.1], [7.626, 8.242, 20.786], [4.774, 9.992, 22.791], [3.627, 1.241, 22.365], [8.81, 2.782, 18.435], [6.214, 6.491, 21.269], [5.061, 2.836, 15.103], [3.628, 8.241, 22.369], [7.584, 9.996, 22.74], [3.656, 2.948, 18.666], [2.377, 4.744, 20.781], [1.247, 9.999, 19.204], [8.878, 8.242, 22.369], [10.028, 2.991, 22.79], [10.348, 1.242, 20.975], [6.232, 8.301, 17.183], [9.449, 7.78, 18.528], [4.775, 2.99, 22.794], [1.274, 5.01, 17.009], [2.659, 6.924, 14.876], [2.534, 4.728, 18.584], [7.584, 6.494, 22.742], [6.23, 1.222, 17.116], [5.506, 6.555, 15.248], [2.376, 8.242, 20.785], [0.964, 9.993, 21.266], [8.88, 1.242, 22.37], [9.329, 1.702, 12.258], [2.556, 8.595, 15.512], [4.207, 6.431, 14.158], [1.239, 6.494, 19.109], [9.109, 0.165, 13.078], [6.452, 10.022, 19.169], [0.406, 3.0, 13.215], [10.356, 3.19, 16.997], [1.637, 10.043, 15.04], [6.143, 8.585, 14.262], [2.13, 1.129, 15.692], [9.218, 10.701, 14.814], [4.188, 9.176, 15.713], [9.063, 5.295, 17.414], [1.587, 8.282, 16.988], [0.157, 7.192, 13.794]]}, "run_times": ["melt and quench of 2 cells with the learned potential PET-MAD, 64 runs (160 atoms): 2,497 to 6,176 s each on 4 vCPUs (AMD EPYC, Intel Xeon).", "r²SCAN relaxation, 125 runs (160 atoms): 102 to 936 s each on 16 vCPUs (AMD EPYC, Intel Xeon).", "HSE06 single point, 4 runs (160 atoms): 386 to 855 s each on 16 vCPUs (AMD EPYC, Intel Xeon)."]}